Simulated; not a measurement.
{"material": "amorphous Nb₂Zr₂O₉ on 4H-SiC", "family": "amorphous insulators on GaN and silicon carbide", "design": {"channel": "4H-SiC", "host": "Zr", "guest": "Nb", "share": 0.5, "nitrogen": 0}, "what": "one periodic stack of amorphous Nb₂Zr₂O₉ and 4H-SiC(0001), with two interfaces", "formula": "Nb14Zr14C120H24O75Si120", "method": "Quenched from the melt with the learned potential PET-MAD, and partly relaxed in r²SCAN with the channel's inner planes held. The barriers use this stack's line-up, HSE06 edges for the channel, and dielectric-dependent PBE0 edges for the vibrating glass. The channel is two mirrored halves, whose backs are capped with hydrogen and face each other across a gap.", "check_against_measurements": {"summary": "Barriers for holes were compared with 18 photoemission values from three groups, mostly of simple oxides on GaN. A change of insulator within one group's values was 0.63 eV off, against 1.03 eV for predicting no change, but among the metal oxides alone it was hardly better than predicting no change. Barriers for electrons failed the same check (1.6 eV off, no better than no change), and oxynitrides, the interface's own dipole and the other properties are unchecked.", "properties": {"barrier for holes": {"bar": "missed, with an error in a change of 0.63 eV, where 0.5 was allowed and predicting no change gives 1.03", "least_change_taken_as_resolved": "0.65 eV"}}, "failed": {"barrier for electrons": "an error in a change of 1.63 eV, against a bar of 0.50 and 1.60 for predicting no change"}}, "known_limit": "Against 12 measured cases on GaN and SiC, ten of this method's conduction edges were within about 0.8 eV, as often high as low. MgO's was about 3 eV too low, and that of an oxide of Al and Ti 1.5 eV too high. So a change in the barrier for electrons between insulators was no better than predicting none.", "caveats": ["By our own rule, a cell is partly crystallised if its cations' strongest Bragg peak is over half a perfect crystal's. Glassy ones have 0.15 to 0.4 of it, and some lie between.", "The hybrid's gaps of these glasses can miss those of real films by about 2 eV either way. Silica's is 9.9 eV against a measured 8.9 (Afanas'ev and Stesmans, 2000), and MgO's barriers on GaN are 2.3 eV for holes and 0.1 for electrons, against a measured 1.2 and 2.8 (Supardan and colleagues, 2019)."], "quench_ps": 13.8, "partly_crystallised": false, "strongest_bragg_peak_of_the_cations": 0.3, "barriers_ev": {"electrons": -0.352, "holes": 2.557}, "r2scan_gap_at_one_k_point_ev": 1.867, "largest_force_left_ev_angstrom": 0.633, "structure_from_learned_potential": {"lattice_angstrom": [[9.228, 5.328, 0.0], [-9.228, 5.328, 0.0], [0.0, 0.0, 45.952]], "sites_fractional": [["Si", 0.996, 0.5014, 0.5963], ["Si", 0.1636, 0.8331, 0.5966], ["Si", 0.9916, 0.9968, 0.5977], ["Si", 0.1609, 0.3286, 0.5988], ["Si", 0.3286, 0.665, 0.5966], ["Si", 0.3272, 0.1624, 0.5962], ["Si", 0.5018, 0.4983, 0.5989], ["Si", 0.6601, 0.8337, 0.5947], ["Si", 0.4987, 0.0009, 0.5959], ["Si", 0.6624, 0.3321, 0.5953], ["Si", 0.8324, 0.6698, 0.5939], ["Si", 0.8287, 0.1681, 0.5981], ["C", 0.1637, 0.6666, 0.5826], ["C", 0.331, 0.9978, 0.5826], ["C", 0.1599, 0.1633, 0.5834], ["C", 0.3317, 0.4969, 0.5852], ["C", 0.4946, 0.8327, 0.582], ["C", 0.4953, 0.3317, 0.5829], ["C", 0.6626, 0.6665, 0.5826], ["C", 0.829, 0.0015, 0.5831], ["C", 0.6647, 0.1665, 0.5825], ["C", 0.8292, 0.5, 0.582], ["C", 0.9997, 0.8364, 0.5821], ["C", 0.9968, 0.333, 0.584], ["Si", 0.1663, 0.6668, 0.5417], ["Si", 0.3329, 0.9993, 0.5416], ["Si", 0.1651, 0.166, 0.5422], ["Si", 0.333, 0.4989, 0.5428], ["Si", 0.4988, 0.8333, 0.5413], ["Si", 0.4989, 0.3333, 0.5419], ["Si", 0.6653, 0.6661, 0.5415], ["Si", 0.8331, 0.0009, 0.5419], ["Si", 0.6666, 0.1665, 0.5416], ["Si", 0.8327, 0.4998, 0.5413], ["Si", 0.0006, 0.8346, 0.5414], ["Si", 0.9995, 0.3329, 0.5424], ["C", 0.1667, 0.5, 0.528], ["C", 0.3333, 0.8333, 0.528], ["C", 0.1667, 1.0, 0.528], ["C", 0.3333, 0.3333, 0.528], ["C", 0.5, 0.6667, 0.528], ["C", 0.5, 0.1667, 0.528], ["C", 0.6667, 0.5, 0.528], ["C", 0.8333, 0.8333, 0.528], ["C", 0.6667, 1.0, 0.528], ["C", 0.8333, 0.3333, 0.528], ["C", 0.0, 0.6667, 0.528], ["C", 0.0, 0.1667, 0.528], ["Si", 0.1667, 0.5, 0.4868], ["Si", 0.3333, 0.8333, 0.4868], ["Si", 0.1667, 1.0, 0.4868], ["Si", 0.3333, 0.3333, 0.4868], ["Si", 0.5, 0.6667, 0.4868], ["Si", 0.5, 0.1667, 0.4868], ["Si", 0.6667, 0.5, 0.4868], ["Si", 0.8333, 0.8333, 0.4868], ["Si", 0.6667, 1.0, 0.4868], ["Si", 0.8333, 0.3333, 0.4868], ["Si", 0.0, 0.6667, 0.4868], ["Si", 0.0, 0.1667, 0.4868], ["C", 0.1667, 0.6667, 0.4731], ["C", 0.3333, 0.0, 0.4731], ["C", 0.1667, 0.1667, 0.4731], ["C", 0.3333, 0.5, 0.4731], ["C", 0.5, 0.8333, 0.4731], ["C", 0.5, 0.3333, 0.4731], ["C", 0.6667, 0.6667, 0.4731], ["C", 0.8333, 0.0, 0.4731], ["C", 0.6667, 0.1667, 0.4731], ["C", 0.8333, 0.5, 0.4731], ["C", 0.0, 0.8333, 0.4731], ["C", 0.0, 0.3333, 0.4731], ["Si", 0.1667, 0.6667, 0.432], ["Si", 0.3333, 0.0, 0.432], ["Si", 0.1667, 0.1667, 0.432], ["Si", 0.3333, 0.5, 0.432], ["Si", 0.5, 0.8333, 0.432], ["Si", 0.5, 0.3333, 0.432], ["Si", 0.6667, 0.6667, 0.432], ["Si", 0.8333, 0.0, 0.432], ["Si", 0.6667, 0.1667, 0.432], ["Si", 0.8333, 0.5, 0.432], ["Si", 0.0, 0.8333, 0.432], ["Si", 0.0, 0.3333, 0.432], ["C", 1.0, 0.5, 0.4184], ["C", 0.1667, 0.8333, 0.4184], ["C", 0.0, 0.0, 0.4184], ["C", 0.1667, 0.3333, 0.4184], ["C", 0.3333, 0.6667, 0.4184], ["C", 0.3333, 0.1667, 0.4184], ["C", 0.5, 0.5, 0.4184], ["C", 0.6667, 0.8333, 0.4184], ["C", 0.5, 1.0, 0.4184], ["C", 0.6667, 0.3333, 0.4184], ["C", 0.8333, 0.6667, 0.4184], ["C", 0.8333, 0.1667, 0.4184], ["Si", 1.0, 0.5, 0.3772], ["Si", 0.1667, 0.8333, 0.3772], ["Si", 0.0, 0.0, 0.3772], ["Si", 0.1667, 0.3333, 0.3772], ["Si", 0.3333, 0.6667, 0.3772], ["Si", 0.3333, 0.1667, 0.3772], ["Si", 0.5, 0.5, 0.3772], ["Si", 0.6667, 0.8333, 0.3772], ["Si", 0.5, 1.0, 0.3772], ["Si", 0.6667, 0.3333, 0.3772], ["Si", 0.8333, 0.6667, 0.3772], ["Si", 0.8333, 0.1667, 0.3772], ["C", 0.1667, 0.6667, 0.3635], ["C", 0.3333, 0.0, 0.3635], ["C", 0.1667, 0.1667, 0.3635], ["C", 0.3333, 0.5, 0.3635], ["C", 0.5, 0.8333, 0.3635], ["C", 0.5, 0.3333, 0.3635], ["C", 0.6667, 0.6667, 0.3635], ["C", 0.8333, 0.0, 0.3635], ["C", 0.6667, 0.1667, 0.3635], ["C", 0.8333, 0.5, 0.3635], ["C", 0.0, 0.8333, 0.3635], ["C", 0.0, 0.3333, 0.3635], ["H", 0.1667, 0.6667, 0.3402], ["H", 0.3333, 0.0, 0.3402], ["H", 0.1667, 0.1667, 0.3402], ["H", 0.3333, 0.5, 0.3402], ["H", 0.5, 0.8333, 0.3402], ["H", 0.5, 0.3333, 0.3402], ["H", 0.6667, 0.6667, 0.3402], ["H", 0.8333, 0.0, 0.3402], ["H", 0.6667, 0.1667, 0.3402], ["H", 0.8333, 0.5, 0.3402], ["H", 0.0, 0.8333, 0.3402], ["H", 0.0, 0.3333, 0.3402], ["Si", 0.9964, 0.4991, 0.0021], ["Si", 0.1679, 0.8317, 0.0], ["Si", 0.0033, 0.005, 0.9986], ["Si", 0.1686, 0.3377, 0.0033], ["Si", 0.336, 0.6684, 0.0017], ["Si", 0.3341, 0.1624, 0.9994], ["Si", 0.4965, 0.4973, 0.9991], ["Si", 0.6668, 0.8346, 0.9998], ["Si", 0.4981, 0.9984, 0.9983], ["Si", 0.6684, 0.3365, 1.0], ["Si", 0.8322, 0.6652, 0.9995], ["Si", 0.8413, 0.1703, 0.9976], ["C", 0.1665, 0.6658, 0.0144], ["C", 0.3338, 0.9981, 0.0139], ["C", 0.1695, 0.1675, 0.0137], ["C", 0.3362, 0.5028, 0.0149], ["C", 0.5016, 0.836, 0.0141], ["C", 0.4989, 0.3315, 0.013], ["C", 0.6654, 0.6656, 0.0127], ["C", 0.8358, 0.0016, 0.0127], ["C", 0.6688, 0.1666, 0.0112], ["C", 0.8318, 0.5012, 0.0149], ["C", 0.0002, 0.835, 0.012], ["C", 0.9992, 0.3341, 0.0149], ["Si", 0.1668, 0.6667, 0.0551], ["Si", 0.3337, 0.9997, 0.0547], ["Si", 0.1672, 0.1661, 0.0548], ["Si", 0.3344, 0.5008, 0.0554], ["Si", 0.5004, 0.8343, 0.0548], ["Si", 0.4996, 0.3329, 0.0544], ["Si", 0.6663, 0.6663, 0.0542], ["Si", 0.834, 0.0006, 0.0541], ["Si", 0.6672, 0.1663, 0.0536], ["Si", 0.8327, 0.5002, 0.0552], ["Si", 0.9998, 0.8339, 0.0541], ["Si", 0.9991, 0.333, 0.0553], ["C", 0.1667, 0.5, 0.0684], ["C", 0.3333, 0.8333, 0.0684], ["C", 0.1667, 1.0, 0.0684], ["C", 0.3333, 0.3333, 0.0684], ["C", 0.5, 0.6667, 0.0684], ["C", 0.5, 0.1667, 0.0684], ["C", 0.6667, 0.5, 0.0684], ["C", 0.8333, 0.8333, 0.0684], ["C", 0.6667, 1.0, 0.0684], ["C", 0.8333, 0.3333, 0.0684], ["C", 0.0, 0.6667, 0.0684], ["C", 0.0, 0.1667, 0.0684], ["Si", 0.1667, 0.5, 0.1096], ["Si", 0.3333, 0.8333, 0.1096], ["Si", 0.1667, 1.0, 0.1096], ["Si", 0.3333, 0.3333, 0.1096], ["Si", 0.5, 0.6667, 0.1096], ["Si", 0.5, 0.1667, 0.1096], ["Si", 0.6667, 0.5, 0.1096], ["Si", 0.8333, 0.8333, 0.1096], ["Si", 0.6667, 1.0, 0.1096], ["Si", 0.8333, 0.3333, 0.1096], ["Si", 0.0, 0.6667, 0.1096], ["Si", 0.0, 0.1667, 0.1096], ["C", 0.1667, 0.6667, 0.1233], ["C", 0.3333, 0.0, 0.1233], ["C", 0.1667, 0.1667, 0.1233], ["C", 0.3333, 0.5, 0.1233], ["C", 0.5, 0.8333, 0.1233], ["C", 0.5, 0.3333, 0.1233], ["C", 0.6667, 0.6667, 0.1233], ["C", 0.8333, 0.0, 0.1233], ["C", 0.6667, 0.1667, 0.1233], ["C", 0.8333, 0.5, 0.1233], ["C", 0.0, 0.8333, 0.1233], ["C", 0.0, 0.3333, 0.1233], ["Si", 0.1667, 0.6667, 0.1644], ["Si", 0.3333, 0.0, 0.1644], ["Si", 0.1667, 0.1667, 0.1644], ["Si", 0.3333, 0.5, 0.1644], ["Si", 0.5, 0.8333, 0.1644], ["Si", 0.5, 0.3333, 0.1644], ["Si", 0.6667, 0.6667, 0.1644], ["Si", 0.8333, 0.0, 0.1644], ["Si", 0.6667, 0.1667, 0.1644], ["Si", 0.8333, 0.5, 0.1644], ["Si", 0.0, 0.8333, 0.1644], ["Si", 0.0, 0.3333, 0.1644], ["C", 1.0, 0.5, 0.178], ["C", 0.1667, 0.8333, 0.178], ["C", 0.0, 0.0, 0.178], ["C", 0.1667, 0.3333, 0.178], ["C", 0.3333, 0.6667, 0.178], ["C", 0.3333, 0.1667, 0.178], ["C", 0.5, 0.5, 0.178], ["C", 0.6667, 0.8333, 0.178], ["C", 0.5, 1.0, 0.178], ["C", 0.6667, 0.3333, 0.178], ["C", 0.8333, 0.6667, 0.178], ["C", 0.8333, 0.1667, 0.178], ["Si", 1.0, 0.5, 0.2192], ["Si", 0.1667, 0.8333, 0.2192], ["Si", 0.0, 0.0, 0.2192], ["Si", 0.1667, 0.3333, 0.2192], ["Si", 0.3333, 0.6667, 0.2192], ["Si", 0.3333, 0.1667, 0.2192], ["Si", 0.5, 0.5, 0.2192], ["Si", 0.6667, 0.8333, 0.2192], ["Si", 0.5, 1.0, 0.2192], ["Si", 0.6667, 0.3333, 0.2192], ["Si", 0.8333, 0.6667, 0.2192], ["Si", 0.8333, 0.1667, 0.2192], ["C", 0.1667, 0.6667, 0.2329], ["C", 0.3333, 0.0, 0.2329], ["C", 0.1667, 0.1667, 0.2329], ["C", 0.3333, 0.5, 0.2329], ["C", 0.5, 0.8333, 0.2329], ["C", 0.5, 0.3333, 0.2329], ["C", 0.6667, 0.6667, 0.2329], ["C", 0.8333, 0.0, 0.2329], ["C", 0.6667, 0.1667, 0.2329], ["C", 0.8333, 0.5, 0.2329], ["C", 0.0, 0.8333, 0.2329], ["C", 0.0, 0.3333, 0.2329], ["H", 0.1667, 0.6667, 0.2562], ["H", 0.3333, 0.0, 0.2562], ["H", 0.1667, 0.1667, 0.2562], ["H", 0.3333, 0.5, 0.2562], ["H", 0.5, 0.8333, 0.2562], ["H", 0.5, 0.3333, 0.2562], ["H", 0.6667, 0.6667, 0.2562], ["H", 0.8333, 0.0, 0.2562], ["H", 0.6667, 0.1667, 0.2562], ["H", 0.8333, 0.5, 0.2562], ["H", 0.0, 0.8333, 0.2562], ["H", 0.0, 0.3333, 0.2562], ["O", 0.1331, 0.5242, 0.8007], ["O", 0.2843, 0.9192, 0.861], ["Nb", 0.7604, 0.3456, 0.7706], ["Zr", 0.2727, 0.0118, 0.6657], ["O", 0.919, 0.3968, 0.7413], ["Nb", 0.3151, 0.5999, 0.7813], ["O", 0.1682, 0.3469, 0.9682], ["O", 0.1522, 0.602, 0.8711], ["O", 0.9869, 0.6252, 0.9154], ["O", 0.637, 0.489, 0.9142], ["O", 0.1433, 0.4564, 0.9206], ["O", 0.642, 0.0201, 0.6863], ["O", 0.8738, 0.2382, 0.7843], ["O", 0.8164, 0.1699, 0.6344], ["Zr", 0.0438, 0.1598, 0.666], ["O", 0.8792, 0.1836, 0.9628], ["O", 0.6486, 0.8331, 0.6305], ["O", 0.2283, 0.6197, 0.745], ["O", 0.1893, 0.1278, 0.6842], ["O", 0.2855, 0.0074, 0.7636], ["O", 0.0604, 0.8439, 0.685], ["Nb", 0.0579, 0.2028, 0.9403], ["O", 0.9671, 0.2021, 0.9017], ["Nb", 0.4463, 0.1012, 0.8551], ["Nb", 0.4322, 0.981, 0.7753], ["O", 0.1486, 0.9267, 0.9109], ["O", 0.7807, 0.6147, 0.6786], ["O", 0.4573, 0.0585, 0.8157], ["Nb", 0.1199, 0.4208, 0.8804], ["O", 0.482, 0.6332, 0.7541], ["Zr", 0.5225, 0.8366, 0.9346], ["O", 0.3329, 0.1371, 0.9639], ["O", 0.3365, 0.8717, 0.6814], ["O", 0.4818, 0.9849, 0.9623], ["O", 0.843, 0.688, 0.6293], ["Zr", 0.2455, 0.1897, 0.7671], ["Zr", 0.9745, 0.2149, 0.7419], ["O", 0.5152, 0.4525, 0.7039], ["O", 0.6558, 0.8371, 0.9647], ["O", 0.7261, 0.4874, 0.7532], ["Zr", 0.9852, 0.6579, 0.6591], ["O", 0.4385, 0.1131, 0.9035], ["Nb", 0.1119, 0.7725, 0.882], ["Nb", 0.789, 0.501, 0.9354], ["O", 0.5744, 0.7464, 0.6842], ["O", 0.4433, 0.3547, 0.76], ["Zr", 0.5986, 0.412, 0.6669], ["O", 0.3824, 0.7853, 0.7936], ["Nb", 0.3041, 0.3427, 0.8357], ["O", 0.423, 0.2671, 0.8524], ["O", 0.4711, 0.6523, 0.915], ["O", 0.1686, 0.3285, 0.7628], ["Zr", 0.1586, 0.6367, 0.9413], ["Zr", 0.9589, 0.8704, 0.7208], ["Nb", 0.0572, 0.5897, 0.7292], ["O", 0.7415, 0.7421, 0.7323], ["Zr", 0.7645, 0.7884, 0.6596], ["O", 0.8696, 0.9446, 0.6888], ["Nb", 0.6732, 0.1772, 0.6627], ["O", 0.2298, 0.1836, 0.8098], ["O", 0.8259, 0.6486, 0.9638], ["O", 0.6605, 0.3253, 0.6308], ["O", 0.3161, 0.1442, 0.6309], ["O", 0.6674, 0.0031, 0.9097], ["O", 0.1547, 0.833, 0.6327], ["O", 0.6391, 0.145, 0.8623], ["O", 0.1432, 0.3064, 0.634], ["O", 0.9172, 0.34, 0.8632], ["Nb", 0.5751, 0.5262, 0.7401], ["O", 0.6797, 0.359, 0.9647], ["O", 0.9751, 0.7523, 0.8598], ["O", 0.3373, 0.673, 0.9659], ["O", 0.4932, 0.1826, 0.6748], ["O", 0.3086, 0.4287, 0.8754], ["O", 0.4774, 0.4833, 0.9639], ["O", 0.3189, 0.8179, 0.9187], ["O", 0.0209, 0.0353, 0.9625], ["O", 0.9907, 0.5189, 0.6311], ["O", 0.1746, 0.8229, 0.9646], ["O", 0.5091, 0.0048, 0.6322], ["Zr", 0.4322, 0.4575, 0.9219], ["Zr", 0.4635, 0.8252, 0.66], ["O", 0.5906, 0.1753, 0.7659], ["O", 0.8064, 0.4151, 0.8079], ["O", 0.1088, 0.3092, 0.8403], ["Zr", 0.9635, 0.3614, 0.8186], ["Nb", 0.7752, 0.1872, 0.8936], ["Nb", 0.3198, 0.0041, 0.933], ["O", 0.0139, 0.7285, 0.7406], ["O", 0.0581, 0.0578, 0.7436], ["O", 0.2361, 0.257, 0.9226], ["O", 0.4877, 0.9076, 0.7437], ["Zr", 0.633, 0.8693, 0.7234], ["O", 0.38, 0.5003, 0.8106], ["O", 0.9871, 0.505, 0.9666], ["O", 0.53, 0.4975, 0.6346], ["O", 0.7624, 0.3503, 0.6813], ["O", 0.3332, 0.6766, 0.6318], ["O", 0.7788, 0.3248, 0.9165], ["O", 0.0669, 0.5816, 0.6903], ["O", 0.9642, 0.9844, 0.6337], ["O", 0.0031, 0.2499, 0.6999], ["O", 0.7912, 0.0267, 0.7428]]}, "structure_after_r2scan": {"lattice_angstrom": [[9.228, 5.328, 0.0], [-9.228, 5.328, 0.0], [0.0, 0.0, 45.952]], "sites_fractional": [["Si", 0.9996, 0.5018, 0.5956], ["Si", 0.1665, 0.8331, 0.5967], ["Si", 0.9961, 0.9988, 0.5974], ["Si", 0.1641, 0.33, 0.5981], ["Si", 0.3335, 0.6676, 0.597], ["Si", 0.3313, 0.1648, 0.5965], ["Si", 0.4999, 0.4986, 0.5972], ["Si", 0.6661, 0.8343, 0.5955], ["Si", 0.5018, 0.0019, 0.5961], ["Si", 0.665, 0.3347, 0.5952], ["Si", 0.8358, 0.67, 0.5941], ["Si", 0.8315, 0.1698, 0.5973], ["C", 0.1676, 0.6675, 0.5828], ["C", 0.3339, 0.9995, 0.583], ["C", 0.1642, 0.1649, 0.5834], ["C", 0.332, 0.4987, 0.5844], ["C", 0.5, 0.8342, 0.5827], ["C", 0.4975, 0.3327, 0.5826], ["C", 0.6656, 0.6668, 0.5828], ["C", 0.8323, 0.0025, 0.5833], ["C", 0.6666, 0.1683, 0.5826], ["C", 0.8322, 0.5009, 0.5819], ["C", 0.0021, 0.8367, 0.5823], ["C", 0.9997, 0.3337, 0.5836], ["Si", 0.1671, 0.667, 0.5418], ["Si", 0.3333, 0.9995, 0.5418], ["Si", 0.1658, 0.166, 0.5421], ["Si", 0.3328, 0.4993, 0.5424], ["Si", 0.4998, 0.8335, 0.5416], ["Si", 0.4991, 0.3331, 0.5416], ["Si", 0.666, 0.6664, 0.5415], ["Si", 0.8334, 0.0009, 0.5419], ["Si", 0.6667, 0.1667, 0.5415], ["Si", 0.833, 0.5, 0.5412], ["Si", 0.001, 0.8347, 0.5415], ["Si", 1.0, 0.333, 0.5421], ["C", 0.1667, 0.5, 0.528], ["C", 0.3333, 0.8333, 0.528], ["C", 0.1667, 1.0, 0.528], ["C", 0.3333, 0.3333, 0.528], ["C", 0.5, 0.6667, 0.528], ["C", 0.5, 0.1667, 0.528], ["C", 0.6667, 0.5, 0.528], ["C", 0.8333, 0.8333, 0.528], ["C", 0.6667, 1.0, 0.528], ["C", 0.8333, 0.3333, 0.528], ["C", 0.0, 0.6667, 0.528], ["C", 0.0, 0.1667, 0.528], ["Si", 0.1667, 0.5, 0.4868], ["Si", 0.3333, 0.8333, 0.4868], ["Si", 0.1667, 1.0, 0.4868], ["Si", 0.3333, 0.3333, 0.4868], ["Si", 0.5, 0.6667, 0.4868], ["Si", 0.5, 0.1667, 0.4868], ["Si", 0.6667, 0.5, 0.4868], ["Si", 0.8333, 0.8333, 0.4868], ["Si", 0.6667, 1.0, 0.4868], ["Si", 0.8333, 0.3333, 0.4868], ["Si", 0.0, 0.6667, 0.4868], ["Si", 0.0, 0.1667, 0.4868], ["C", 0.1667, 0.6667, 0.4731], ["C", 0.3333, 0.0, 0.4731], ["C", 0.1667, 0.1667, 0.4731], ["C", 0.3333, 0.5, 0.4731], ["C", 0.5, 0.8333, 0.4731], ["C", 0.5, 0.3333, 0.4731], ["C", 0.6667, 0.6667, 0.4731], ["C", 0.8333, 0.0, 0.4731], ["C", 0.6667, 0.1667, 0.4731], ["C", 0.8333, 0.5, 0.4731], ["C", 0.0, 0.8333, 0.4731], ["C", 0.0, 0.3333, 0.4731], ["Si", 0.1667, 0.6667, 0.432], ["Si", 0.3333, 0.0, 0.432], ["Si", 0.1667, 0.1667, 0.432], ["Si", 0.3333, 0.5, 0.432], ["Si", 0.5, 0.8333, 0.432], ["Si", 0.5, 0.3333, 0.432], ["Si", 0.6667, 0.6667, 0.432], ["Si", 0.8333, 0.0, 0.432], ["Si", 0.6667, 0.1667, 0.432], ["Si", 0.8333, 0.5, 0.432], ["Si", 0.0, 0.8333, 0.432], ["Si", 0.0, 0.3333, 0.432], ["C", 1.0, 0.5, 0.4184], ["C", 0.1667, 0.8333, 0.4184], ["C", 0.0, 0.0, 0.4184], ["C", 0.1667, 0.3333, 0.4184], ["C", 0.3333, 0.6667, 0.4184], ["C", 0.3333, 0.1667, 0.4184], ["C", 0.5, 0.5, 0.4184], ["C", 0.6667, 0.8333, 0.4184], ["C", 0.5, 1.0, 0.4184], ["C", 0.6667, 0.3333, 0.4184], ["C", 0.8333, 0.6667, 0.4184], ["C", 0.8333, 0.1667, 0.4184], ["Si", 1.0, 0.5, 0.3772], ["Si", 0.1667, 0.8333, 0.3772], ["Si", 0.0, 0.0, 0.3772], ["Si", 0.1667, 0.3333, 0.3772], ["Si", 0.3333, 0.6667, 0.3772], ["Si", 0.3333, 0.1667, 0.3772], ["Si", 0.5, 0.5, 0.3772], ["Si", 0.6667, 0.8333, 0.3772], ["Si", 0.5, 1.0, 0.3772], ["Si", 0.6667, 0.3333, 0.3772], ["Si", 0.8333, 0.6667, 0.3772], ["Si", 0.8333, 0.1667, 0.3772], ["C", 0.1667, 0.6667, 0.3635], ["C", 0.3333, 0.0, 0.3635], ["C", 0.1667, 0.1667, 0.3635], ["C", 0.3333, 0.5, 0.3635], ["C", 0.5, 0.8333, 0.3635], ["C", 0.5, 0.3333, 0.3635], ["C", 0.6667, 0.6667, 0.3635], ["C", 0.8333, 0.0, 0.3635], ["C", 0.6667, 0.1667, 0.3635], ["C", 0.8333, 0.5, 0.3635], ["C", 0.0, 0.8333, 0.3635], ["C", 0.0, 0.3333, 0.3635], ["H", 0.1667, 0.6667, 0.3402], ["H", 0.3333, 0.0, 0.3402], ["H", 0.1667, 0.1667, 0.3402], ["H", 0.3333, 0.5, 0.3402], ["H", 0.5, 0.8333, 0.3402], ["H", 0.5, 0.3333, 0.3402], ["H", 0.6667, 0.6667, 0.3402], ["H", 0.8333, 0.0, 0.3402], ["H", 0.6667, 0.1667, 0.3402], ["H", 0.8333, 0.5, 0.3402], ["H", 0.0, 0.8333, 0.3402], ["H", 0.0, 0.3333, 0.3402], ["Si", 0.9965, 0.4981, 0.0018], ["Si", 0.1686, 0.8322, 0.0002], ["Si", 0.0034, 0.0032, 0.9992], ["Si", 0.1686, 0.3373, 0.003], ["Si", 0.3377, 0.6681, 0.0015], ["Si", 0.3349, 0.1623, 0.9994], ["Si", 0.497, 0.4966, 0.999], ["Si", 0.6675, 0.8343, 0.9999], ["Si", 0.4988, 0.9983, 0.9984], ["Si", 0.6694, 0.3357, 0.9998], ["Si", 0.8328, 0.6649, 0.9995], ["Si", 0.8418, 0.1687, 0.9978], ["C", 0.1671, 0.6653, 0.014], ["C", 0.3344, 0.9981, 0.0138], ["C", 0.17, 0.1677, 0.0135], ["C", 0.3364, 0.5019, 0.0146], ["C", 0.5023, 0.8358, 0.014], ["C", 0.5, 0.3313, 0.0128], ["C", 0.6659, 0.6653, 0.0125], ["C", 0.836, 0.0004, 0.0129], ["C", 0.6697, 0.1662, 0.011], ["C", 0.8326, 0.5007, 0.0147], ["C", 0.0008, 0.8341, 0.0121], ["C", 0.9996, 0.3338, 0.0147], ["Si", 0.1668, 0.6664, 0.055], ["Si", 0.3338, 0.9996, 0.0547], ["Si", 0.1674, 0.1664, 0.0547], ["Si", 0.3343, 0.5006, 0.0553], ["Si", 0.5004, 0.8342, 0.0548], ["Si", 0.4998, 0.3328, 0.0543], ["Si", 0.6663, 0.6661, 0.0542], ["Si", 0.8339, 0.0003, 0.0543], ["Si", 0.6673, 0.1661, 0.0537], ["Si", 0.8328, 0.5001, 0.0552], ["Si", 0.9998, 0.8336, 0.0542], ["Si", 0.9991, 0.333, 0.0552], ["C", 0.1667, 0.5, 0.0684], ["C", 0.3333, 0.8333, 0.0684], ["C", 0.1667, 1.0, 0.0684], ["C", 0.3333, 0.3333, 0.0684], ["C", 0.5, 0.6667, 0.0684], ["C", 0.5, 0.1667, 0.0684], ["C", 0.6667, 0.5, 0.0684], ["C", 0.8333, 0.8333, 0.0684], ["C", 0.6667, 1.0, 0.0684], ["C", 0.8333, 0.3333, 0.0684], ["C", 0.0, 0.6667, 0.0684], ["C", 0.0, 0.1667, 0.0684], ["Si", 0.1667, 0.5, 0.1096], ["Si", 0.3333, 0.8333, 0.1096], ["Si", 0.1667, 1.0, 0.1096], ["Si", 0.3333, 0.3333, 0.1096], ["Si", 0.5, 0.6667, 0.1096], ["Si", 0.5, 0.1667, 0.1096], ["Si", 0.6667, 0.5, 0.1096], ["Si", 0.8333, 0.8333, 0.1096], ["Si", 0.6667, 1.0, 0.1096], ["Si", 0.8333, 0.3333, 0.1096], ["Si", 0.0, 0.6667, 0.1096], ["Si", 0.0, 0.1667, 0.1096], ["C", 0.1667, 0.6667, 0.1233], ["C", 0.3333, 0.0, 0.1233], ["C", 0.1667, 0.1667, 0.1233], ["C", 0.3333, 0.5, 0.1233], ["C", 0.5, 0.8333, 0.1233], ["C", 0.5, 0.3333, 0.1233], ["C", 0.6667, 0.6667, 0.1233], ["C", 0.8333, 0.0, 0.1233], ["C", 0.6667, 0.1667, 0.1233], ["C", 0.8333, 0.5, 0.1233], ["C", 0.0, 0.8333, 0.1233], ["C", 0.0, 0.3333, 0.1233], ["Si", 0.1667, 0.6667, 0.1644], ["Si", 0.3333, 0.0, 0.1644], ["Si", 0.1667, 0.1667, 0.1644], ["Si", 0.3333, 0.5, 0.1644], ["Si", 0.5, 0.8333, 0.1644], ["Si", 0.5, 0.3333, 0.1644], ["Si", 0.6667, 0.6667, 0.1644], ["Si", 0.8333, 0.0, 0.1644], ["Si", 0.6667, 0.1667, 0.1644], ["Si", 0.8333, 0.5, 0.1644], ["Si", 0.0, 0.8333, 0.1644], ["Si", 0.0, 0.3333, 0.1644], ["C", 1.0, 0.5, 0.178], ["C", 0.1667, 0.8333, 0.178], ["C", 0.0, 0.0, 0.178], ["C", 0.1667, 0.3333, 0.178], ["C", 0.3333, 0.6667, 0.178], ["C", 0.3333, 0.1667, 0.178], ["C", 0.5, 0.5, 0.178], ["C", 0.6667, 0.8333, 0.178], ["C", 0.5, 1.0, 0.178], ["C", 0.6667, 0.3333, 0.178], ["C", 0.8333, 0.6667, 0.178], ["C", 0.8333, 0.1667, 0.178], ["Si", 1.0, 0.5, 0.2192], ["Si", 0.1667, 0.8333, 0.2192], ["Si", 0.0, 0.0, 0.2192], ["Si", 0.1667, 0.3333, 0.2192], ["Si", 0.3333, 0.6667, 0.2192], ["Si", 0.3333, 0.1667, 0.2192], ["Si", 0.5, 0.5, 0.2192], ["Si", 0.6667, 0.8333, 0.2192], ["Si", 0.5, 1.0, 0.2192], ["Si", 0.6667, 0.3333, 0.2192], ["Si", 0.8333, 0.6667, 0.2192], ["Si", 0.8333, 0.1667, 0.2192], ["C", 0.1667, 0.6667, 0.2329], ["C", 0.3333, 0.0, 0.2329], ["C", 0.1667, 0.1667, 0.2329], ["C", 0.3333, 0.5, 0.2329], ["C", 0.5, 0.8333, 0.2329], ["C", 0.5, 0.3333, 0.2329], ["C", 0.6667, 0.6667, 0.2329], ["C", 0.8333, 0.0, 0.2329], ["C", 0.6667, 0.1667, 0.2329], ["C", 0.8333, 0.5, 0.2329], ["C", 0.0, 0.8333, 0.2329], ["C", 0.0, 0.3333, 0.2329], ["H", 0.1667, 0.6667, 0.2562], ["H", 0.3333, 0.0, 0.2562], ["H", 0.1667, 0.1667, 0.2562], ["H", 0.3333, 0.5, 0.2562], ["H", 0.5, 0.8333, 0.2562], ["H", 0.5, 0.3333, 0.2562], ["H", 0.6667, 0.6667, 0.2562], ["H", 0.8333, 0.0, 0.2562], ["H", 0.6667, 0.1667, 0.2562], ["H", 0.8333, 0.5, 0.2562], ["H", 0.0, 0.8333, 0.2562], ["H", 0.0, 0.3333, 0.2562], ["O", 0.1828, 0.5603, 0.7987], ["O", 0.287, 0.9182, 0.8605], ["Nb", 0.811, 0.3882, 0.7681], ["Zr", 0.2814, 0.9988, 0.6628], ["O", 0.9774, 0.4414, 0.7402], ["Nb", 0.3608, 0.6236, 0.7794], ["O", 0.1667, 0.3469, 0.9676], ["O", 0.1376, 0.5851, 0.8659], ["O", 0.9923, 0.6238, 0.9148], ["O", 0.6442, 0.4893, 0.9146], ["O", 0.1739, 0.4847, 0.918], ["O", 0.6624, 0.0351, 0.685], ["O", 0.9314, 0.2918, 0.7839], ["O", 0.8194, 0.1764, 0.6334], ["Zr", 0.0629, 0.1664, 0.6661], ["O", 0.8817, 0.1793, 0.963], ["O", 0.6657, 0.8331, 0.6317], ["O", 0.2844, 0.6589, 0.7423], ["O", 0.1809, 0.0899, 0.6864], ["O", 0.3451, 0.0506, 0.7606], ["O", 0.0131, 0.8153, 0.68], ["Nb", 0.0583, 0.1956, 0.9415], ["O", 0.9816, 0.2161, 0.9024], ["Nb", 0.4502, 0.1019, 0.8551], ["Nb", 0.4818, 0.0135, 0.7744], ["O", 0.1527, 0.9221, 0.9104], ["O", 0.7476, 0.5895, 0.6767], ["O", 0.4703, 0.066, 0.8159], ["Nb", 0.1294, 0.4161, 0.8802], ["O", 0.5333, 0.6596, 0.7526], ["Zr", 0.5294, 0.8396, 0.9342], ["O", 0.3337, 0.1377, 0.9637], ["O", 0.3517, 0.8765, 0.682], ["O", 0.4828, 0.9852, 0.9621], ["O", 0.8482, 0.684, 0.6296], ["Zr", 0.306, 0.2326, 0.7655], ["Zr", 0.0316, 0.2572, 0.7425], ["O", 0.5039, 0.4483, 0.7043], ["O", 0.6594, 0.84, 0.9647], ["O", 0.7762, 0.5156, 0.745], ["Zr", 0.9497, 0.6119, 0.6611], ["O", 0.4398, 0.1116, 0.9037], ["Nb", 0.1137, 0.7688, 0.8812], ["Nb", 0.7953, 0.5009, 0.9359], ["O", 0.6015, 0.762, 0.6852], ["O", 0.5101, 0.3975, 0.7613], ["Zr", 0.5648, 0.4027, 0.6645], ["O", 0.4344, 0.8122, 0.7906], ["Nb", 0.3352, 0.3673, 0.8351], ["O", 0.4348, 0.2712, 0.8532], ["O", 0.4885, 0.659, 0.9147], ["O", 0.2358, 0.3798, 0.761], ["Zr", 0.1632, 0.6409, 0.9422], ["Zr", 0.0088, 0.9172, 0.7183], ["Nb", 0.1135, 0.6349, 0.7275], ["O", 0.7911, 0.7762, 0.7281], ["Zr", 0.7929, 0.7984, 0.6611], ["O", 0.8867, 0.976, 0.6883], ["Nb", 0.6878, 0.193, 0.6621], ["O", 0.2691, 0.2159, 0.8075], ["O", 0.8297, 0.649, 0.9637], ["O", 0.6615, 0.3342, 0.6309], ["O", 0.3275, 0.1554, 0.632], ["O", 0.6801, 0.0065, 0.9094], ["O", 0.1661, 0.8346, 0.6325], ["O", 0.642, 0.1465, 0.8626], ["O", 0.1522, 0.3087, 0.6336], ["O", 0.9258, 0.3223, 0.8606], ["Nb", 0.6165, 0.5538, 0.7355], ["O", 0.6827, 0.357, 0.9643], ["O", 0.9776, 0.7552, 0.86], ["O", 0.3419, 0.6742, 0.9657], ["O", 0.5054, 0.1861, 0.675], ["O", 0.324, 0.4333, 0.876], ["O", 0.4775, 0.4824, 0.9638], ["O", 0.324, 0.8174, 0.9187], ["O", 0.021, 0.0275, 0.9629], ["O", 0.9932, 0.5121, 0.6306], ["O", 0.1764, 0.8251, 0.9645], ["O", 0.5123, 0.006, 0.6326], ["Zr", 0.4378, 0.4601, 0.9216], ["Zr", 0.4825, 0.8293, 0.6603], ["O", 0.6456, 0.2101, 0.7699], ["O", 0.8594, 0.4732, 0.804], ["O", 0.1434, 0.3398, 0.8372], ["Zr", 0.0052, 0.4125, 0.8192], ["Nb", 0.7828, 0.1887, 0.8924], ["Nb", 0.3225, 0.0039, 0.9335], ["O", 0.0774, 0.7822, 0.7369], ["O", 0.1146, 0.1057, 0.7436], ["O", 0.2362, 0.2576, 0.9228], ["O", 0.5467, 0.9508, 0.7429], ["Zr", 0.689, 0.9111, 0.7209], ["O", 0.4229, 0.5293, 0.8113], ["O", 0.9875, 0.5026, 0.966], ["O", 0.5086, 0.4915, 0.6331], ["O", 0.798, 0.3691, 0.6789], ["O", 0.349, 0.683, 0.6324], ["O", 0.7896, 0.3286, 0.9151], ["O", 0.1015, 0.6121, 0.6887], ["O", 0.9763, 0.9908, 0.6336], ["O", 0.0562, 0.2781, 0.6999], ["O", 0.8483, 0.0677, 0.7418]]}, "definitions": "The barrier for holes is the channel's valence edge less the insulator's, and that for electrons is the insulator's conduction edge less the channel's. By our own rule, the glass's valence edge passes over one filled level for every 20 anions, which in oxides usually puts it 0.2 to 0.7 eV under the highest, and with nitrogen can put it further. Its conduction edge passes over up to as many empty levels that are spread over fewer than ten atoms.", "run_times": ["r²SCAN and HSE06 on the channel's crystal (8 atoms): 8 s on 16 vCPUs (Intel Xeon).", "melt, quench and vibrations of the glass with PET-MAD, 6 runs (104 atoms): 1,375 to 3,407 s each on 4 vCPUs (AMD EPYC).", "r²SCAN relaxation of the glass in the DFT code, 6 runs (104 atoms): 131 to 710 s each on 16 vCPUs (AMD EPYC, Intel Xeon).", "levels of the glass in the DFT code, once with HSE06 and twice with dielectric-dependent PBE0, 6 runs (104 atoms): 234 to 483 s each on 16 vCPUs (AMD EPYC, Intel Xeon).", "melt and quench of the insulator on the channel with PET-MAD, 10 runs (271 atoms): 832 to 1,560 s each on 16 vCPUs (AMD EPYC, Intel Xeon).", "r²SCAN relaxation of the stack in the DFT code, 10 runs (367 atoms): 268 to 632 s each on 16 vCPUs (AMD EPYC, Intel Xeon)."]}